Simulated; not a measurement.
{"formula": "MoPd5Pt2", "space_group": "Pbam", "property": "orbital make-up of the electronic states", "method": {"name": "r²SCAN, with Löwdin's projections of the states", "program": "our DFT code", "known_error": "In our tests on 61 crystals, our DFT code and VASP agreed within 0.05 eV on a centre and 1 point on a share nine times in ten, but another choice of orbitals often changes a share by 10 to 60% of itself, and typically moves a centre by 0.1 eV, or by 0.3 for an early metal's d and 0.7 for a metal's p."}, "notes": ["Our DFT code projects the states on free atoms' orbitals, made orthogonal by Löwdin's method, and our own script averages over energy, so counts and shares are approximate.", "A shell's centre is the mean energy of the middle 80% of its filled states, over all its element's atoms, and its marks are the means around their 10% and 90% points. Its count includes its share of the bonds, so a formally empty shell has one too.", "Energies are from the Fermi level, and states are counted down to −12 eV, or −17 for Mo 4d. A shell may have gaps between its marks, so its centre is a mean and needn't be a level. Weight in a distant band can pull a mark far out, and the centre too.", "Densities of states are of both spins, and are converged to about 5%, except beside narrow peaks and in dips. Those at the Fermi level are averaged over about 0.1 eV, so beside a steep edge they take in its tail.", "The rest of the states lies in shells that aren't named, such as most elements' outer s, or in no orbital, as between the atoms. Most metals' empty p shells aren't projected on, so their neighbours' counts and shares take in part of that weight.", "These states are calculated without spin–orbit coupling, which would split Pt 5d."], "values": {"filled_shells": {"Mo 4d": {"electrons_per_atom": 5.0, "centre_eV": -3.33, "lower_mark_eV": -5.7, "upper_mark_eV": -0.6}, "Pd 4d": {"electrons_per_atom": 9.2, "centre_eV": -2.98, "lower_mark_eV": -5.3, "upper_mark_eV": -0.8}, "Pt 5d": {"electrons_per_atom": 8.9, "centre_eV": -3.47, "lower_mark_eV": -5.5, "upper_mark_eV": -0.9}}, "states_at_the_fermi_level_per_eV_per_atom": 0.86, "mean_states_per_eV_per_atom_in_ranges_from_the_fermi_level": {"−1.5 to 0 eV": 1.22, "−0.3 to 0 eV": 0.97, "0 to 0.3 eV": 0.72, "0 to 1.5 eV": 0.75}, "shares_at_the_fermi_level_percent": {"Pd 4d": 46, "Mo 4d": 24, "Pt 5d": 21, "the rest": 10}, "states_at_the_fermi_level_per_eV_per_atom_of_its_element": {"Mo 4d": 1.61, "Pd 4d": 0.63, "Pt 5d": 0.72}}, "structure": {"cell": {"a": 5.558, "b": 11.063, "c": 3.891}, "sites": [["Mo", "2a", 0, 0, 0], ["Pd", "2c", 0, 0.5, 0], ["Pd", "4g", 0.003, 0.2451, 0], ["Pd", "4h", 0.2482, 0.6245, 0.5], ["Pt", "4h", 0.2412, 0.8807, 0.5]], "relaxed_in": "r²SCAN", "starting_structure": "a calculated one from the Alexandria database"}, "ground_state": {"method": "r²SCAN", "program": "our DFT code", "energy_above_hull_meV_per_atom": 13, "magnetic_order": "none"}, "notes_on_the_results": {"notes": ["Within 1.5 eV of the Fermi level the density of states, per eV and atom and averaged over about 0.1 eV, is highest (1.48) at the lower end of that range. Within 1.5 eV of the Fermi level it is lowest (0.36) at the upper end of that range."]}, "run_times": {"this_property": ["Our DFT code, r²SCAN single point with density of states (16 atoms, 252 k-points, 1,224-point k-mesh for the density of states): 2.1 min on 16 vCPUs (Intel Xeon)."]}}